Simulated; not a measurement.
{"formula": "U2Pt2In", "space_group": "P4/mbm", "property": "orbital make-up of the electronic states", "method": {"name": "r²SCAN, with Löwdin's projections of the states", "program": "our DFT code", "known_error": "In our tests on 61 crystals, our DFT code and VASP agreed within 0.05 eV on a centre and 1 point on a share nine times in ten, but another choice of orbitals often changes a share by 10 to 60% of itself, and typically moves a centre by 0.1 eV, or by 0.3 for an early metal's d and 0.7 for a metal's p."}, "notes": ["Our DFT code projects the states on free atoms' orbitals, made orthogonal by Löwdin's method, and our own script averages over energy, so counts and shares are approximate.", "A shell's centre is the mean energy of the middle 80% of its filled states, over all its element's atoms, and its marks are the means around their 10% and 90% points. Its count includes its share of the bonds, so a formally empty shell has one too.", "Energies are from the Fermi level, and states are counted down to −12 eV, or −17 for U 6d, In 5s and In 5p. A shell may have gaps between its marks, so its centre is a mean and needn't be a level. Weight in a distant band can pull a mark far out, and the centre too.", "In reality the 5f states of U are much changed by spin–orbit coupling and by correlation, which are left out, so their figures are only a rough guide.", "Densities of states are of both spins, and are converged to about 5%, except beside narrow peaks and in dips. Those at the Fermi level are averaged over about 0.1 eV, so beside a steep edge they take in its tail.", "The rest of the states lies in shells that aren't named, such as most elements' outer s, or in no orbital, as between the atoms. Most metals' empty p shells aren't projected on, so their neighbours' counts and shares take in part of that weight.", "The d shell of U is wide enough to take in part of the neighbours' states, so its weight in the filled states and at the Fermi level can be too high.", "These states are calculated without spin–orbit coupling, which would split In 5p and Pt 5d.", "The remaining notes are on the crystal's structure and ground state.", "A partly filled 5f shell has several states in r²SCAN, and a calculation can end in one that is up to 0.1 eV per atom above the lowest, with another gap and another ranking of the magnetic orders. In our tests, r²SCAN's volumes for metals with moments on uranium ran from 4% too small to 7% too large.", "DFT can miss strong correlation in the 5f bands of uranium, so the real states at the Fermi level may be quite different.", "r²SCAN can give a metal moments that are too large, or that the real one lacks, and can choose the wrong order."], "caution": "The crystal's structure or ground state is in some doubt; see the notes after the results.", "structure": {"cell": {"a": 7.787, "c": 3.73}, "sites": [["U", "4g", 0.172, 0.672, 0], ["Pt", "4h", 0.3688, 0.8688, 0.5], ["In", "2b", 0, 0, 0.5]], "relaxed_in": "r²SCAN", "starting_structure": "a calculated one from the Materials Project"}, "values": {"filled_shells": {"U 6d": {"electrons_per_atom": 2.6, "centre_eV": -3.16, "lower_mark_eV": -5.9, "upper_mark_eV": -0.5}, "U 5f": {"electrons_per_atom": 2.9, "centre_eV": -0.76, "lower_mark_eV": -3.1, "upper_mark_eV": -0.2}, "Pt 5d": {"electrons_per_atom": 8.7, "centre_eV": -3.96, "lower_mark_eV": -5.1, "upper_mark_eV": -2.7}, "In 5s": {"electrons_per_atom": 1.1, "centre_eV": -5.64, "lower_mark_eV": -7.3, "upper_mark_eV": -1.9}, "In 5p": {"electrons_per_atom": 1.9, "centre_eV": -2.48, "lower_mark_eV": -5.2, "upper_mark_eV": -0.5}}, "states_at_the_fermi_level_per_eV_per_atom": 1.02, "mean_states_per_eV_per_atom_in_ranges_from_the_fermi_level": {"−1.5 to 0 eV": 1.12, "−0.3 to 0 eV": 1.07, "0 to 0.3 eV": 0.99, "0 to 1.5 eV": 1.49}, "shares_at_the_fermi_level_percent": {"U 5f": 56, "U 6d": 23, "In 5p": 7, "Pt 5d": 6, "the rest": 7}, "states_at_the_fermi_level_per_eV_per_atom_of_its_element": {"U 6d": 0.59, "U 5f": 1.44, "Pt 5d": 0.16, "In 5s": 0.021, "In 5p": 0.37}}, "ground_state": {"method": "r²SCAN", "program": "our DFT code", "energy_above_hull_meV_per_atom": 0, "magnetic_order": "antiferromagnetic", "kind_of_order_is_decided_in_this_method": false}, "notes_on_the_results": {"notes": ["Within 1.5 eV of the Fermi level the density of states, per eV and atom and averaged over about 0.1 eV, is highest (2.74) at the upper end of that range. Within 1.5 eV of the Fermi level it is lowest (0.38) at the lower end of that range.", "The remaining notes are on the crystal's structure and ground state.", "The crystal's relaxation began in space group P4_2/mnm with 20 atoms in the primitive cell, and ended within 0.03 Å of the higher symmetry of space group P4/mbm.", "The ground state's moments on uranium are the spins alone, without the orbital moments that spin–orbit coupling brings. The real moments on uranium, and their order, may be quite different, and in many such metals they vanish.", "The magnetic order is undecided, since the lowest states are too close to rank with confidence.", "In its magnetic order, a distortion shifts atoms by up to 0.01 Å, which is averaged out in the structure that is given."]}, "run_times": {"this_property": ["Our DFT code, r²SCAN single point with density of states (20 atoms, 5×5×5 k-mesh, 9×9×9 k-mesh for the density of states, spin-polarised): 15 min on 16 vCPUs (Intel Xeon)."]}}